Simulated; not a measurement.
{"material": "amorphous SiO₂/largely crystalline HfO₂ with an oxide layer of 75% Sr and 25% Zr", "family": "dipole layers between amorphous silica and largely crystalline hafnia", "design": {"dopant": "Sr", "codopant": "Zr", "share": 25}, "added_cations_1e14_per_cm2": {"Sr": 5.44, "Zr": 1.81}, "method": "Learned potentials made this structure. NEP89 quenched the two films, and PET-MAD relaxed them, and then, with every mass set to 25 u, melted the middle of the stack at 5000 K, held it at 3200 K for 4.5 ps, cooled it to 1400 K in 9 ps and then to 100 K, and relaxed it. r²SCAN at 500 eV (PAW, Γ point, dipole correction) then relaxed it for up to 12 steps, towards 0.12 eV/Å. Atoms tagged 0 stayed where the potentials put them, and those tagged 2 moved as one body. The undoped stacks' and crystalline oxides' values were calculated beforehand in the DFT code, with the same PAW files. A threshold shift is the vacuum step of a blank, which is the same stack with a layer of HfO₂, less this stack's.", "check_against_measurements": "This method missed its check: for six elements, differences between mean shifts were 0.32 V off, where 0.25 was allowed and predicting no change gives 0.44. That supports a large change's direction, and not its size. The other quantities are unchecked. Measured with Sr alone, in other stacks: the most negative of five caps of unknown dose (Kirsch et al., Applied Physics Letters, 2008), whose shifts were 0.25 to 0.6 V in size (Sivasubramani et al., VLSI Symposium 2007). No measured shift was compared for Zr.", "limits": "There is no silicon channel, gate metal or fixed charge, and the layer was put at the interface by hand. The potentials have no explicit long-range electrostatics. PET-MAD's energies favour large dipoles more than r²SCAN's do, so it probably exaggerates differences between layers. The slab's free faces can set its gap. The melt's height is fixed by an assumed volume for each oxide, which the added thickness mostly repeats.", "note": "This is one small glass. Its step scatters from glass to glass by 0.6 to 1.2 V, depending on the layer, so only the mean of many is a prediction. A state's shares are as the DFT code divides it among the atoms, and another division would give other shares.", "zero_of_the_shifts": "The blank only adds HfO₂ to HfO₂, which should shift nothing, yet its vacuum step lies 0.26 ± 0.05 V from that of the stack with no layer, for an unknown cause. So the zero of these shifts is unsure by about that much, and those from the blank were mostly more negative than the measured ones.", "threshold_shift_of_all_cells_V": {"mean": -1.057, "standard_error": 0.075, "cells": 128, "mean_from_the_stack_with_no_layer": -0.793}, "r2SCAN": {"vacuum_step_hafnia_less_silica_eV": -1.6, "slab_gap_eV": 3.683, "highest_filled_state_shares": {"Si": 0.01, "O": 0.96, "Hf": 0.0, "Sr": 0.02, "Zr": 0.0}, "lowest_empty_state_shares": {"Si": 0.0, "O": 0.39, "Hf": 0.61, "Sr": 0.0, "Zr": 0.0}, "threshold_shift_V": 0.057, "largest_force_left_eV_per_angstrom": 0.132, "dopants": {"Sr": {"effective_coordination_number": 5.56, "oxygen_bond_angstrom": 2.557, "share_of_its_oxygens_on_Si": 0.62, "share_of_its_oxygens_on_Hf": 0.46}, "Zr": {"effective_coordination_number": 4.7, "oxygen_bond_angstrom": 2.035, "share_of_its_oxygens_on_Si": 0.62, "share_of_its_oxygens_on_Hf": 0.12}}, "Si_O_Si_bridges": 40, "oxygens_on_one_Si": 16, "O_O_bonds": 0}, "structure_from_the_learned_potentials": {"cell_angstrom": [10.5, 10.5, 29.0], "elements": "Si O Si Si Si O O O O Si O O Si O O O O O Si O O Si O O Si Si O Si O Si O O O O Si O O Si O Si O O O Si Si O Si Si Si O Si O O O Si O O O O O O O O Si O O O O O Si O O Hf O Hf O O O O O O Hf O O O Hf Hf O Hf O O Hf Hf Hf O O Hf O Hf O O Hf Hf Hf O Hf O O O Hf O O Hf Hf Hf O O O O O O Hf O O Hf O O O O O O O O O O Hf O O Hf Hf O O O O O O O O Sr Sr O Sr O O O O Zr Sr Sr Zr Sr O", "tags": "000010011100010000011100110110011101101110000110110000111001101111001000221212122212212122222111211121122122221122122121122111222221111112111111111111111111111111", "positions_angstrom": [[8.664, 9.329, 6.261], [10.185, 8.838, 6.2], [7.684, 6.596, 6.114], [7.259, 2.282, 8.54], [9.955, 9.087, 12.142], [2.057, 10.131, 6.182], [5.978, 1.662, 7.746], [3.144, 6.214, 12.134], [6.307, 9.438, 15.502], [2.721, 2.352, 9.139], [9.453, 3.037, 5.267], [3.985, 9.291, 7.657], [4.941, 5.082, 6.287], [10.357, 0.201, 9.414], [10.035, 4.465, 7.516], [1.264, 8.725, 8.245], [8.048, 9.364, 7.781], [1.68, 3.224, 8.313], [7.469, 8.053, 8.58], [4.28, 0.772, 15.483], [3.647, 7.373, 9.715], [6.248, 8.817, 11.112], [6.226, 5.941, 5.771], [8.746, 0.332, 5.65], [5.204, 4.332, 9.19], [4.247, 6.612, 11.056], [8.416, 2.32, 7.424], [9.349, 0.988, 10.449], [4.129, 3.131, 9.42], [5.539, 1.998, 6.2], [4.389, 0.881, 5.93], [1.178, 1.291, 12.894], [0.002, 8.411, 10.709], [7.93, 1.419, 9.767], [3.386, 0.126, 6.971], [6.731, 4.95, 16.219], [0.528, 4.978, 9.912], [2.026, 5.938, 6.134], [9.209, 10.479, 11.731], [8.794, 7.292, 14.319], [6.698, 3.687, 9.149], [6.88, 1.986, 5.277], [7.811, 8.13, 5.512], [4.512, 8.522, 8.958], [0.859, 4.606, 8.43], [10.065, 2.333, 11.031], [6.085, 5.648, 14.842], [1.22, 8.806, 6.624], [0.992, 2.499, 11.81], [4.983, 5.205, 10.534], [9.922, 4.499, 5.887], [8.8, 5.603, 5.492], [1.813, 5.718, 7.735], [5.887, 7.891, 8.439], [3.069, 0.256, 16.376], [5.465, 4.368, 14.017], [8.807, 8.376, 15.582], [4.932, 5.23, 7.89], [3.539, 5.602, 5.668], [2.164, 9.794, 10.476], [6.498, 9.733, 12.394], [0.9, 5.006, 5.371], [5.104, 9.526, 10.139], [0.837, 9.396, 9.653], [7.584, 8.384, 10.19], [8.918, 8.08, 12.861], [4.967, 3.49, 5.976], [1.839, 7.519, 5.881], [5.515, 7.446, 11.623], [8.409, 1.913, 5.853], [7.998, 6.759, 7.728], [3.024, 1.074, 8.215], [6.269, 5.246, 22.207], [7.381, 3.496, 21.917], [4.797, 10.468, 19.613], [10.102, 10.493, 21.719], [0.848, 7.156, 18.023], [7.712, 1.746, 23.731], [0.632, 3.463, 18.063], [4.903, 1.743, 23.683], [10.101, 3.488, 21.715], [3.605, 10.493, 23.306], [6.428, 7.255, 18.052], [2.133, 10.492, 21.914], [7.383, 10.498, 21.917], [2.06, 8.727, 18.431], [1.018, 1.743, 22.196], [5.74, 5.222, 19.812], [1.019, 8.743, 22.199], [2.461, 8.744, 23.729], [2.46, 1.746, 23.722], [8.857, 3.493, 23.304], [1.019, 5.242, 22.197], [9.772, 3.526, 19.597], [5.817, 3.022, 17.923], [8.749, 1.588, 19.72], [6.27, 8.747, 22.205], [8.601, 5.227, 19.902], [9.808, 6.902, 19.424], [8.549, 0.286, 17.257], [4.853, 10.496, 21.723], [5.008, 7.208, 19.533], [1.941, 5.33, 18.104], [8.856, 10.495, 23.306], [7.714, 5.244, 23.733], [1.963, 1.872, 18.516], [10.155, 1.744, 23.675], [4.904, 5.244, 23.682], [2.131, 6.993, 21.915], [6.267, 1.746, 22.206], [3.524, 1.686, 19.878], [3.384, 6.722, 18.408], [3.606, 6.992, 23.307], [3.603, 3.493, 23.306], [9.852, 10.341, 19.58], [10.1, 6.992, 21.715], [4.903, 8.743, 23.679], [1.948, 5.133, 16.191], [2.46, 5.243, 23.728], [8.822, 8.702, 19.075], [8.419, 3.435, 17.963], [8.859, 6.993, 23.307], [7.713, 8.749, 23.732], [0.726, 1.804, 20.09], [4.782, 3.289, 19.611], [3.214, 3.711, 18.397], [4.852, 6.993, 21.722], [10.155, 5.241, 23.672], [4.852, 3.493, 21.724], [2.132, 3.495, 21.91], [10.155, 8.738, 23.675], [6.161, 10.439, 18.105], [0.761, 8.722, 20.078], [6.034, 8.832, 20.172], [3.601, 9.114, 13.499], [7.37, 9.005, 17.046], [0.733, 5.254, 19.951], [7.381, 6.997, 21.922], [7.351, 1.642, 18.278], [7.3, 5.268, 18.093], [3.402, 0.131, 17.992], [8.992, 6.181, 17.64], [3.578, 8.809, 19.735], [0.805, 10.462, 18.211], [4.855, 6.566, 15.266], [10.084, 6.316, 14.349], [2.0, 1.512, 16.42], [4.176, 1.054, 12.744], [9.997, 4.581, 15.95], [2.716, 7.123, 14.669], [2.2, 2.084, 10.68], [10.484, 10.269, 15.584], [1.385, 3.848, 12.541], [7.399, 6.446, 14.229], [0.75, 9.23, 13.122], [6.1, 1.704, 20.075], [2.549, 10.427, 12.328], [4.259, 3.502, 15.996], [0.623, 6.035, 11.868], [5.222, 10.124, 13.916], [3.97, 3.602, 12.275], [2.306, 9.288, 16.228]]}, "structure_after_r2SCAN": {"cell_angstrom": [10.5, 10.5, 29.0], "elements": "Si O Si Si Si O O O O Si O O Si O O O O O Si O O Si O O Si Si O Si O Si O O O O Si O O Si O Si O O O Si Si O Si Si Si O Si O O O Si O O O O O O O O Si O O O O O Si O O Hf O Hf O O O O O O Hf O O O Hf Hf O Hf O O Hf Hf Hf O O Hf O Hf O O Hf Hf Hf O Hf O O O Hf O O Hf Hf Hf O O O O O O Hf O O Hf O O O O O O O O O O Hf O O Hf Hf O O O O O O O O Sr Sr O Sr O O O O Zr Sr Sr Zr Sr O", "tags": "000010011100010000011100110110011101101110000110110000111001101111001000221212122212212122222111211121122122221122122121122111222221111112111111111111111111111111", "positions_angstrom": [[8.664, 9.329, 6.261], [10.185, 8.838, 6.2], [7.684, 6.596, 6.114], [7.259, 2.282, 8.54], [9.928, 9.072, 12.035], [2.057, 10.131, 6.182], [5.978, 1.662, 7.746], [3.267, 6.176, 12.17], [6.168, 9.128, 15.308], [2.724, 2.355, 9.126], [9.453, 3.037, 5.267], [3.985, 9.291, 7.657], [4.941, 5.082, 6.287], [10.374, 0.248, 9.371], [10.035, 4.465, 7.516], [1.264, 8.725, 8.245], [8.048, 9.364, 7.781], [1.68, 3.224, 8.313], [7.469, 8.053, 8.58], [4.427, 0.744, 15.338], [3.67, 7.373, 9.745], [6.287, 8.854, 11.064], [6.226, 5.941, 5.771], [8.746, 0.332, 5.65], [5.224, 4.342, 9.179], [4.325, 6.616, 11.061], [8.416, 2.32, 7.424], [9.364, 1.018, 10.418], [4.129, 3.152, 9.424], [5.539, 1.998, 6.2], [4.389, 0.881, 5.93], [1.159, 1.264, 12.861], [-0.027, 8.417, 10.607], [7.926, 1.426, 9.766], [3.386, 0.126, 6.971], [7.402, 4.65, 15.718], [0.551, 4.964, 9.917], [2.026, 5.938, 6.134], [9.225, 10.494, 11.678], [8.677, 7.194, 14.079], [6.709, 3.689, 9.14], [6.88, 1.986, 5.277], [7.811, 8.13, 5.512], [4.512, 8.522, 8.958], [0.859, 4.606, 8.43], [10.076, 2.356, 11.016], [6.34, 5.249, 14.6], [1.22, 8.806, 6.624], [1.007, 2.493, 11.793], [5.058, 5.228, 10.515], [9.922, 4.499, 5.887], [8.8, 5.603, 5.492], [1.813, 5.718, 7.735], [5.887, 7.891, 8.439], [3.148, 0.16, 16.093], [5.755, 4.037, 13.689], [8.749, 8.242, 15.369], [4.932, 5.23, 7.89], [3.539, 5.602, 5.668], [2.166, 9.795, 10.425], [6.589, 9.831, 12.283], [0.9, 5.006, 5.371], [5.118, 9.543, 10.113], [0.827, 9.427, 9.616], [7.61, 8.39, 10.169], [8.85, 8.095, 12.707], [4.967, 3.49, 5.976], [1.839, 7.519, 5.881], [5.563, 7.496, 11.62], [8.409, 1.913, 5.853], [7.998, 6.759, 7.728], [3.024, 1.074, 8.215], [6.295, 5.133, 21.828], [7.407, 3.383, 21.537], [4.836, 10.365, 19.256], [10.128, 10.381, 21.34], [0.909, 7.065, 17.664], [7.738, 1.634, 23.351], [0.718, 3.366, 17.697], [4.929, 1.631, 23.303], [10.127, 3.376, 21.336], [3.631, 10.38, 22.926], [6.516, 7.061, 17.691], [2.159, 10.38, 21.534], [7.409, 10.385, 21.538], [2.113, 8.614, 18.112], [1.044, 1.63, 21.817], [5.766, 5.122, 19.489], [1.045, 8.63, 21.819], [2.487, 8.632, 23.349], [2.486, 1.633, 23.343], [8.883, 3.381, 22.924], [1.045, 5.129, 21.818], [9.842, 3.401, 19.228], [5.961, 3.091, 17.574], [8.772, 1.468, 19.416], [6.296, 8.635, 21.826], [8.601, 5.076, 19.519], [9.85, 6.768, 19.051], [8.632, 0.126, 17.045], [4.879, 10.383, 21.343], [5.055, 7.079, 19.163], [1.963, 5.236, 17.72], [8.882, 10.383, 22.926], [7.74, 5.132, 23.354], [2.02, 1.786, 18.177], [10.181, 1.632, 23.296], [4.93, 5.132, 23.302], [2.157, 6.88, 21.536], [6.293, 1.634, 21.827], [3.578, 1.615, 19.519], [3.43, 6.643, 18.011], [3.632, 6.88, 22.928], [3.629, 3.38, 22.926], [9.858, 10.221, 19.167], [10.126, 6.88, 21.336], [4.929, 8.63, 23.299], [2.018, 5.036, 15.819], [2.486, 5.13, 23.348], [8.835, 8.543, 18.721], [8.553, 3.251, 17.618], [8.885, 6.881, 22.927], [7.739, 8.637, 23.353], [0.757, 1.692, 19.71], [4.841, 3.224, 19.237], [3.269, 3.638, 18.042], [4.878, 6.881, 21.343], [10.181, 5.129, 23.293], [4.878, 3.381, 21.344], [2.158, 3.382, 21.531], [10.181, 8.626, 23.295], [6.193, 10.366, 17.754], [0.78, 8.621, 19.706], [6.082, 8.709, 19.772], [3.666, 9.073, 13.358], [7.37, 8.838, 16.818], [0.769, 5.142, 19.587], [7.407, 6.884, 21.543], [7.414, 1.554, 17.957], [7.4, 5.08, 17.702], [3.424, 0.027, 17.706], [9.129, 5.994, 17.31], [3.628, 8.691, 19.407], [0.844, 10.346, 17.84], [5.024, 5.772, 15.392], [9.909, 6.168, 14.047], [2.072, 1.402, 16.081], [4.146, 1.036, 12.639], [10.005, 4.372, 15.529], [3.177, 6.988, 14.627], [2.204, 2.064, 10.659], [10.536, 10.072, 15.347], [1.436, 3.827, 12.527], [7.228, 6.459, 13.916], [0.733, 9.18, 13.005], [6.132, 1.621, 19.686], [2.536, 10.408, 12.269], [4.176, 3.4, 15.639], [0.722, 6.058, 11.858], [5.274, 10.108, 13.767], [4.037, 3.499, 12.106], [2.431, 9.181, 15.917]]}, "run_times": ["melt and quench of 2 cells with the learned potential PET-MAD, 64 runs (162 atoms): 3,407 to 6,170 s each on 4 vCPUs (AMD EPYC).", "r²SCAN relaxation, 128 runs (162 atoms): 111 to 1,262 s each on 16 vCPUs (AMD EPYC, Intel Xeon).", "HSE06 single point, 4 runs (162 atoms): 439 to 702 s each on 16 vCPUs (AMD EPYC)."]}